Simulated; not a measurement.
{"formula": "Sc2Ni2Ga", "space_group": "Cmmm", "property": "plasma frequency and Fermi velocity", "method": {"name": "r²SCAN", "program": "The DFT code and BoltzTraP2 26.3.1", "known_error": "In our tests on 28 metals, its plasma frequencies missed the measured ones by 13% in the median and were mostly too high, most of all in the magnets Fe and FeSn, at 1.7 and 2.6 times the measured."}, "notes": ["BoltzTraP2 interpolated the bands from 2892 irreducible k-points. The sums over the Fermi surface are at 300 K, without spin–orbit coupling. The plasma frequency is Drude's, unscreened. All electrons are taken to have one mean free path λ, which isn't calculated. Correlations that make electrons heavier are left out."], "caution": "The crystal's structure or ground state is in some doubt; see the notes after the results.", "values": {"plasma_frequency_eV": 4.72, "rms_fermi_velocity_1e5_m_per_s": 4.96, "resistivity_times_mean_free_path_1e-16_ohm_m2": 11.6, "lowest_plasma_frequency_eV": 2.79, "highest_plasma_frequency_eV": 5.6, "resistivity_times_mean_free_path_along_best_axis_1e-16_ohm_m2": 8.23, "resistivity_times_mean_free_path_along_worst_axis_1e-16_ohm_m2": 25.8}, "structure": {"cell": {"a": 3.678, "b": 13.072, "c": 3.334}, "sites": [["Sc", "4i", 0, 0.1305, 0], ["Ni", "4j", 0, 0.3073, 0.5], ["Ga", "2c", 0.5, 0, 0.5]], "relaxed_in": "r²SCAN", "starting_structure": "a calculated one from the Alexandria database"}, "ground_state": {"method": "r²SCAN", "program": "dft", "energy_above_hull_meV_per_atom": 51, "magnetic_order": "none"}, "notes_on_the_results": {"notes": ["The plasma frequency is 5.60 eV along a, 5.25 along c and 2.79 along b, with a root mean square of 4.72. On their own k-mesh, these sums have 0.55 states per eV and atom at the Fermi level.", "The resistivity times λ is 8.23 × 10⁻¹⁶ Ω m² along a, 10.2 along c and 25.8 along b, with a harmonic mean of 11.6.", "The remaining notes are on the crystal's structure and ground state.", "The crystal lies 51 meV per atom above another structure of this formula, one built by analogy with a form of Y₂Ni₂Ga, in space group Immm."]}, "run_times": {"this_property": ["r²SCAN single point with band energies, 5 runs (5 atoms, 540 k-points): from 18 s to 28 s (both of those: bands at 320 k-points) on 4 vCPUs (Intel Xeon), summing to 1.9 min.", "r²SCAN single point with band energies, 3 runs (5 atoms, 540 k-points): from 11 s (bands at 1,446 k-points) to 16 s (bands at 1,050 k-points) on 16 vCPUs (Intel Xeon), summing to 39 s.", "BoltzTraP2, band interpolation and Boltzmann transport, 4 runs (5 atoms, 6 bands): from 6 s (162 irreducible k-points) to 57 s (2,892 irreducible k-points) on 4 vCPUs (Intel Xeon), summing to 87 s.", "Together these used 24 vCPU-minutes."]}}